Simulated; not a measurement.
{"formula": "SrAu2F8", "space_group": "I422", "property": "Pockels effect", "method": {"name": "r²SCAN perturbation theory for χ⁽²⁾, the Raman tensors, the Born charges and the vibrations at Γ, in a clamped cell at 0 K and at low optical frequency", "program": "The DFT code, with our own scripts for combining those by Veithen, Gonze and Ghosez's formula", "known_error": "In our tests on ten bulk crystals with gaps over 1.5 eV in r²SCAN, a main entry was typically 16% from the measured one and 0.6 to 1.3 times it, but three or four times off against films of AlN and GaN, and other entries were rougher."}, "notes": ["r is in Voigt's notation, with x, y and z along a, b and c. Symmetry gives the entries that aren't listed, and all change sign in the inverted crystal.", "Each largest value is over all polarisations of the light and directions of the field. The field's sense, which isn't given, is the one that makes r positive, and its parts' signs follow that.", "A field E changes the refractive index n by −n³rE/2.", "The values leave out spin–orbit coupling.", "The remaining notes are on the crystal's structure and ground state.", "In our tests on compounds of Rh, Ir, Pd, Pt or Au with oxygen or a halogen, the gap in r²SCAN was typically 30 to 50% narrower than HSE06's, which may itself be too wide."], "caution": "The crystal's structure or ground state is in some doubt; see the notes after the results.", "values": {"largest_r_pm_per_V": 0.62, "largest_n3r_pm_per_V": 2.34, "largest_n3r_over_the_permittivity_along_the_field_pm_per_V": 0.56, "of_the_largest_r": {"light_polarised": "at θ = 45° from z, at any φ", "field": "at θ = 90° from z and at the light's φ plus 90°", "electrons_part_pm_per_V": 0.0, "ions_part_pm_per_V": 0.62, "clamped_permittivity_along_the_field": 4.2, "vibrations_that_give_most": [{"frequency_cm-1": 160, "part_pm_per_V": 0.94, "kinetic_energy": "92% on F"}, {"frequency_cm-1": 82, "part_pm_per_V": -0.2, "kinetic_energy": "64% on F and 36% on Au"}]}, "r_pm_per_V": {"r41": -0.62}, "electrons_parts_pm_per_V": {"r41": 0.0}, "ions_parts_pm_per_V": {"r41": -0.62}, "refractive_indices_for_light_polarised": {"across c": 1.536, "along c": 1.584}}, "structure": {"cell": {"a": 5.729, "c": 11.086}, "sites": [["Sr", "2a", 0, 0, 0], ["Au", "4d", 0, 0.5, 0.25], ["F", "16k", 0.164, 0.3244, 0.8726]], "relaxed_in": "r²SCAN", "starting_structure": "a calculated one, made by putting other elements into a structure from the Materials Project or the Crystallography Open Database and relaxing it with the learned potential PET-OMat"}, "ground_state": {"method": "r²SCAN", "program": "dft", "energy_above_hull_meV_per_atom": 7, "magnetic_order": "none"}, "notes_on_the_results": {"notes": ["The electrons' response keeps r²SCAN's own gap, which is about 2.7 eV on its k-mesh, though a mesh can miss the band edges. The cell is clamped, as above its acoustic resonances, so the part that a piezoelectric strain adds is left out.", "An assumed error of 0.06 eV/Å² in the force constants could change the largest r by about 0.06 pm/V.", "The product n³r is largest for about the same light and field as r.", "The ratio of n³r to the clamped permittivity along the field is largest for about the same light and field as r.", "The remaining notes are on the crystal's structure and ground state.", "The crystal lies 7 meV per atom above another structure of this formula, one built by analogy with a form of BaAu₂F₈, in space group I-4."]}, "run_times": {"this_property": ["r²SCAN DFPT Raman tensors and χ⁽²⁾ with their ground state (11 atoms, 4×4×4 k-mesh, further k-points of its own for the field's response): 31 s on 16 vCPUs (AMD EPYC).", "r²SCAN DFPT Γ-point phonons, permittivity and Born charges with their ground state (11 atoms, 75 k-points, further k-points of its own for the field's response): 22 s on 16 vCPUs (AMD EPYC).", "Together these used 14 vCPU-minutes."]}}